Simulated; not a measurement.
{"formula": "UO3", "space_group": "Pm-3m", "property": "point defect", "of": {"defect": "W on U's site"}, "method": {"name": "r²SCAN supercell at one k-point, searched from several starting structures in PBEsol, relaxed in VASP, given its energies by single points in our DFT code, corrected for its size, and set against HSE06's band edges", "program": "VASP 6.6.1 for the supercells' structures, with our DFT code for their energies, our DFT code for the band edges and the permittivity, and pydefect 0.10.1 for the correction", "known_error": "Twenty-nine levels of Ti to Cu, nearly all in tetrahedral semiconductors, were 0.2 eV from measured ones on average, but both in gaps of over 3.5 eV were 0.8 too high; formation energies were 0.5 eV off for Schottky and Frenkel pairs, nearly all in halides, and a like calculation of neutral oxygen vacancies was 0.8 eV off; those tests had no 4d or 5d guest. All those tests but the oxygen vacancies' had VASP's energies for the supercells, and not our DFT code's. The cells weren't relaxed again in our DFT code, which would usually change the energies only slightly. A capture's relaxation and emission peak are more sensitive to that."}, "notes": ["An electron that might trap itself beside it wasn't sought. Only the nearest neighbours are listed, so longer bonds may be left out. HSE06 often makes so wide a gap too narrow, by a few tenths of an eV or, in the widest, by over 2 eV, so levels may lie further from one edge or both than is given, and one just inside the true gap may be missed. The edges' error also passes into the formation energies of charged states, and of those with a shallow or localised carrier.", "Spin–orbit coupling is left out, though it is strong in the 5d shell of W, so any level or spin that involves that shell is less sure.", "The remaining notes are on the crystal's structure and ground state.", "A real form can lie above another if it is made at high pressure or temperature. DFT can also misrank two forms, as r²SCAN puts rutile above anatase, and hcp Co above bcc.", "Where empty 5f levels set the gap, that in r²SCAN can be far narrower than a hybrid functional's, and we haven't tested it against measurement.", "With spin–orbit coupling a gap in r²SCAN is usually too narrow, so it needn't be nearer the real one than the gap without."], "caution": "Some of these results are doubtful; see the notes after them.", "structure": {"cell": {"a": 4.14}, "sites": [["U", "1a", 0, 0, 0], ["O", "3d", 0.5, 0, 0]], "relaxed_in": "r²SCAN", "starting_structure": "a measured one from the Crystallography Open Database"}, "values": {"host_band_gap_eV": 3.24, "stable_charges": [3, 1, 0], "further_charges_may_be_stable": true, "transition_levels": [{"charges": "+3/+1", "above_valence_band_eV": 0.97, "below_conduction_band_eV": 2.28}, {"charges": "+1/0", "above_valence_band_eV": 1.25, "below_conduction_band_eV": 1.99}], "formation_energy_with_fermi_level_at_valence_band_top_eV": {"+3": -2.45, "+2": -1.47, "+1": -0.52, "0": 0.74}, "formation_energy_with_fermi_level_in_mid_gap_eV": 0.74, "growth_for_these_energies": {"chemical_potentials_from_elements_at_0_K_eV": {"W": -6.81, "U": -10.44}, "in_equilibrium_with": ["solid U₃O₈", "solid WO₃ from the Materials Project"]}, "unpaired_electrons": {"+3": 1, "+1": 1, "0": 0}, "capture_of_a_carrier": {"charge_before": 1, "captures": "electron", "zero_phonon_line_eV": 1.99, "relaxation_energy_eV": 0.52, "mean_phonon_energy_meV": 85, "huang_rhys_factor": null, "classical_barrier_to_nonradiative_capture_eV": null, "emission_peak_if_radiative_eV": 1.47, "emission_width_at_300_K_eV": 0.51}}, "ground_state": {"method": "r²SCAN", "program": "our DFT code", "energy_above_hull_meV_per_atom": 19, "magnetic_order": "none"}, "notes_on_the_results": {"notes": ["The perfect crystal gains by a distortion that a defect or a carrier set off in another calculation, so it is probably unstable at 0 K, and these numbers are for the undistorted form.", "Charges from +4 to −2 were calculated, in a supercell of 48 atoms whose images lie 10.1 Å apart. There, at one mean-value k-point, away from Γ, VASP relaxed 24 defect structures with PBEsol, and then, with r²SCAN, the best at each charge that the defect held. A relaxation stops, often at its first step in the second functional, once it is predicted to gain under 4 meV more in the first or 8 meV in the second, and that gain is counted. One that runs out of steps may have up to 50 meV left. The size correction (after Kumagai and Oba) uses a static permittivity of 23.", "Aligned by the mean electrostatic potential, HSE06's valence-band top lies 0.70 eV below r²SCAN's, and its conduction-band bottom 0.68 eV above r²SCAN's, whose gap is 1.86 eV with the supercell's settings. These values leave out spin–orbit coupling, which narrows the ground state's gap by 0.84 eV. Unless it is said below, a deep level stays put while those edges move, so its depth changes by that edge's shift.", "The formation energies and levels are from single points in our DFT code with r²SCAN, at the same k-point, on the structures that VASP relaxed: the perfect cell's and the defect's at charges of +4, +3, +2, +1 and 0. The elements' energies are our DFT code's too, as the chemical potentials are. The structures, the spins, the orbitals that decide which states count and the relaxation that follows a capture are VASP's. So are r²SCAN's own gap and band edges above, and the energy by which the perfect crystal traps a carrier, which therefore compares only roughly with the energies here.", "The level (+3/+1) takes more than one electron at once, but there the charge +2 lies 0.01 eV higher, so near that a negative U isn't shown.", "At a charge of 0, it has 6 O at 1.91 to 1.96 Å, where U had 6 O at 2.07 Å. At a charge of +1, with one unpaired electron and 62% of the atoms' spin on one O, it has 6 O at 1.82 to 2.21 Å, where U had 6 O at 2.07 Å. At a charge of +3, with one unpaired electron and 88% of the atoms' spin on two O, it has 6 O at 1.76 to 2.20 Å, where U had 6 O at 2.07 Å, and lies 0.4 Å off the site, and 2 O atoms have moved 0.8 to 0.9 Å off their sites, and two O have formed a bond of 1.33 Å.", "By these energies the crystal can't form from O₂ at 1000 K and 1 bar (−1.10 eV for O), so the growth that needs the least of that gas is taken, whether or not it is the best.", "At a charge of +1 the defect can capture an electron from the conduction-band bottom, which frees 1.99 eV. The atoms then move, by 4.9 amu^½ Å in mass-weighted distance, and give 0.52 eV to phonons, so the emission peaks at 1.47 eV. Of that relaxation, 0.22 eV is the correction for the cell's size, mostly for the ions' polarisation beyond it. The motion and its forces are only those within the cell. By the forces that set off that motion, the phonons' mean energy is 85 meV. That makes the band 0.49 eV wide at half its height in the cold, and 0.51 eV at 300 K. The classical barrier to capture and the Huang–Rhys factor are too sensitive to the small forces that were left on the initial structure to be given. Any error in HSE06's gap passes into these energies. Stiff modes rule the phonons' mean energy, and far softer ones the atoms' motion, so a Huang–Rhys factor made from that energy couldn't be trusted. This isn't the light of a transition within W's own d or f shells, which wasn't calculated. The electron is taken from its band's edge, though by this method it first traps itself in this crystal, by 0.55 eV, which would lower the zero-phonon line by as much. In our tests in GaN, this method's emission peaks were 0.15 to 0.9 eV too low.", "Where W has a partly filled d or f shell, its levels are less sure, since r²SCAN misplaces such a shell. Much of the conduction-band bottom lies on U, whose 5f levels r²SCAN misplaces, so the defect's levels are less sure than usual.", "These numbers aren't settled, and are only for information. With the Fermi level at the valence-band top, the formation energy came out at −0.84 eV at a charge of +4.", "With the Fermi level less than 0.82 eV above the valence-band top its energy is below zero, so it would form until it had pushed the Fermi level back.", "The remaining notes are on the crystal's structure and ground state.", "The crystal lies 19 meV per atom above another structure of this formula, one from our own calculations in space group I4/mmm."]}, "run_times": {"this_property": ["Our DFT code, r²SCAN single point, 7 runs: from 2 s (4 atoms, 128 k-points) to 2.0 min (48 atoms, 1 k-point) on 4 vCPUs, summing to 8.7 min.", "Our DFT code, HSE06 single point (4 atoms, 128 k-points): 5 s on 16 vCPUs (Intel Xeon).", "Our DFT code, r²SCAN single point with band energies (4 atoms, 256 k-points, bands at 4 k-points): 6 s on 4 vCPUs (Intel Xeon).", "Our DFT code, r²SCAN DFPT Γ-point phonons, permittivity and Born charges with their ground state (4 atoms, 256 k-points, 256-point k-mesh for the field's response in a reduced basis, 800-point k-mesh for the sum of the electric susceptibility): 91 s on 4 vCPUs (Intel Xeon).", "pydefect, finite-size charge corrections, 26 runs: 2 s each on 4 vCPUs, summing to 52 s.", "Its runs, timed or not, include those on the perfect crystal, and any on an element, but not those behind its hull of competing phases."]}}